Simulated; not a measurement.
{"formula": "Mg2GeO4", "space_group": "Imma", "property": "electronic permittivity and Born charges", "method": {"name": "HSE06 perturbation theory, with the ions held, on the structure from r²SCAN", "program": "dft", "known_error": "In our tests of HSE06 on 19 crystals without moments, the electronic permittivity was typically 2% from the measured one, and at worst 35% too low."}, "notes": ["The indices and the reflectance, at normal incidence, hold well below the gap and above the vibrations, and the polarisability is by Clausius and Mossotti's relation. A single permittivity is a mean over directions, and the single index and the reflectance follow from the mean electronic permittivity. The principal indices are listed lowest first, and the birefringence is their spread.", "Tensors have x along a and y in the plane of a and b, and a Born tensor is that of the atom at its site's listed position, with a row for each direction of the field. An element's sites are numbered in the structure's order.", "The structure's stability wasn't tested in HSE06.", "The remaining notes are on the crystal's structure and ground state.", "The gap in r²SCAN is typically 20 to 30% too narrow, by our tests."], "caution": "Some of these results are doubtful; see the notes after them.", "values": {"electronic_permittivity": 3.09, "refractive_index": 1.76, "principal_refractive_indices": [1.716, 1.752, 1.801], "birefringence": 0.085, "reflectance_below_the_gap": 0.075, "electronic_polarisability_Å3_per_formula_unit": 7.07, "electronic_permittivity_tensor": [[2.94, 0, 0], [0, 3.24, 0], [0, 0, 3.07]], "born_charges_e": [{"site": "Mg1", "mean": 1.93, "tensor": [[1.98, 0, 0.48], [0, 1.88, 0], [0.59, 0, 1.94]]}, {"site": "Mg2", "mean": 2.11, "tensor": [[2.29, 0, 0], [0, 1.88, 0], [0, 0, 2.14]]}, {"site": "Ge", "mean": 3.67, "tensor": [[2.91, 0, 0], [0, 4.6, 0.13], [0, 0.14, 3.5]]}, {"site": "O1", "mean": -1.84, "tensor": [[-1.55, 0, 0], [0, -1.82, 0.02], [0, 0.05, -2.16]]}, {"site": "O2", "mean": -2.01, "tensor": [[-2.04, 0, 0.08], [0, -2.36, 0], [0.05, 0, -1.63]]}]}, "measured": ["Measured on Mg2GeO4 (spinel, Fd-3m): refractive index 1.768 (at 589 nm).", "Measured on Mg2GeO4 (Fd-3m): refractive index 1.769 (powder, at 589 nm, grain immersion in white light)."], "structure": {"cell": {"a": 5.891, "b": 5.871, "c": 8.355}, "sites": [["Mg", "4c", 0.25, 0.25, 0.25], ["Mg", "4e", 0, 0.25, 0.6396], ["Ge", "4a", 0, 0, 0], ["O", "8h", 0, 0.0141, 0.2208], ["O", "8i", 0.2221, 0.25, 0.0007]], "relaxed_in": "r²SCAN", "starting_structure": "a guess, made by putting other elements into another crystal's structure, and relaxing or resizing it with learned potentials"}, "ground_state": {"method": "r²SCAN", "program": "dft", "energy_above_hull_meV_per_atom": 52, "magnetic_order": "none"}, "notes_on_the_results": {"notes": ["Those differ slightly, which adds to the error of any difference between the runs, and can by itself fail a check.", "The field's first k-mesh was too coarse, so HSE06's response is from a finer one.", "The remaining notes are on the crystal's structure and ground state.", "The crystal lies 52 meV per atom above another structure of this formula, a measured one (COD 9010486) in space group Fd-3m."]}, "run_times": {"this_property": ["HSE06 single point (14 atoms, 16 k-points): 8 s on 16 vCPUs (AMD EPYC).", "HSE06 DFPT permittivity and Born charges with their ground state (14 atoms, 16 k-points): 3.9 min on 16 vCPUs (AMD EPYC).", "HSE06 DFPT permittivity and Born charges with their ground state (14 atoms, 4×4×4 k-mesh, further k-points of its own for the field's response): 43 s on 16 vCPUs (AMD EPYC).", "Together these used 76 vCPU-minutes."]}}